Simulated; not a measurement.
{"formula": "C12H16CaCl2N4O4", "space_group": "C2/c", "property": "effective masses", "method": {"name": "r²SCAN+rVV10 without spin–orbit coupling or phonons, as the bare bands' conductivity masses, averaged over each edge's carriers at 300 K", "program": "The DFT code and BoltzTraP2 26.3.1"}, "notes": ["A carrier's mass is the harmonic mean over directions.", "The distance to the next band is the least at one k-point, among the states within 0.1 eV of the edge.", "A density-of-states mass gives the effective density of states at 300 K, and can lie under the conductivity mass where a band isn't parabolic.", "Values are capped at 50 mₑ. A heavier mass is only rough, and the interpolation's noise can make it far too light.", "Coordinates of k are in the reciprocal axes of the conventional cell.", "The remaining notes are on the crystal's structure and ground state.", "In a crystal of molecules, the gap in r²SCAN+rVV10 was typically 35 to 45% narrower than by G₀W₀ in our tests."], "caution": "Some of these results are doubtful; see the notes after them.", "values": {"electron_mass_mₑ": 14, "electron_masses_by_direction_mₑ": {"along c": 7.1, "along b": 18, "normal to the bc plane": "over 50"}, "electron_density_of_states_mass_mₑ": 11, "effective_density_of_conduction_states_at_300_K_per_cm3": 9.4e+20, "conduction_bottom_at": "near k = (0, 0.26, 0)", "distance_to_the_next_conduction_band_eV": 0.0, "hole_mass_mₑ": 29, "hole_masses_by_direction_mₑ": {"at 12° from a": 15, "at 12° from the normal to the ab plane": 36, "along b": "over 50"}, "hole_density_of_states_mass_mₑ": 25, "effective_density_of_valence_states_at_300_K_per_cm3": 3.1e+21, "valence_top_at": "near k = (0.78, 0, −0.48)", "distance_to_the_next_valence_band_eV": 0.0}, "structure": {"cell": {"a": 21.438, "b": 6.715, "c": 12.701, "beta": 118.21}, "sites": [["Ca", "4e", 0, 0.0509, 0.25], ["C", "8f", 0.1425, 0.4299, 0.9427], ["C", "8f", 0.1567, 0.3954, 0.0598], ["C", "8f", 0.1707, 0.0638, 0.4919], ["C", "8f", 0.1974, 0.4865, 0.9206], ["C", "8f", 0.2265, 0.0272, 0.8685], ["C", "8f", 0.2351, 0.0082, 0.4827], ["O", "8f", 0.0259, 0.2965, 0.144], ["O", "8f", 0.1121, 0.0648, 0.4001], ["N", "8f", 0.1773, 0.1113, 0.5978], ["N", "8f", 0.2212, 0.4167, 0.1535], ["H", "8f", 0.0049, 0.2709, 0.0581], ["H", "8f", 0.0303, 0.4413, 0.151], ["H", "8f", 0.0895, 0.4083, 0.8704], ["H", "8f", 0.1151, 0.3474, 0.0796], ["H", "8f", 0.1327, 0.1503, 0.6022], ["H", "8f", 0.1743, 0.0098, 0.7926], ["H", "8f", 0.1873, 0.4893, 0.3293], ["H", "8f", 0.2242, 0.1102, 0.6757], ["Cl", "8f", 0.0383, 0.2367, 0.6342]], "relaxed_in": "r²SCAN+rVV10", "starting_structure": "a measured one from the Crystallography Open Database"}, "ground_state": {"method": "r²SCAN+rVV10", "program": "dft", "energy_above_hull_meV_per_atom": 157, "magnetic_order": "none"}, "notes_on_the_results": {"notes": ["Electrons, whose edge lies at a point near k = (0, 0.26, 0): 7.07 mₑ along c, 17.6 along b and 76 normal to the bc plane, with a harmonic mean of 14.2. Their density-of-states mass, with all bands and valleys, is 11.2 mₑ. At the edge's own wavevector, the next band lies 0.10 eV higher. Among the states within 0.1 eV of the edge, that vertical distance falls to zero.", "The valence band comes within 0.02 eV of its top at a point near k = (0.75, 0.17, −0.5) too.", "Holes, whose edge lies at a point near k = (0.78, 0, −0.48): 14.7 mₑ at 12° from a, 36.5 at 12° from the normal to the ab plane and 120 along b, with a harmonic mean of 28.8. Their band comes within 0.02 eV of that edge at a point near k = (0.75, 0.17, −0.5). Their density-of-states mass, with all bands and valleys, is 24.6 mₑ. At the edge's own wavevector, the next band lies 0.02 eV lower. Among the states within 0.1 eV of the edge, that vertical distance falls to zero.", "HSE06 puts the valence top near k = (0, 0.26, 0), so the holes' masses may differ from these."], "on_the_method": {"known_error": "We have no test on crystals of molecules or on bands as narrow as its electrons' and holes', whose masses depend strongly on the functional, and whose real carriers often hop as small polarons."}}, "run_times": {"this_property": ["r²SCAN+rVV10 single point with band energies, 6 runs (78 atoms, 16 k-points): from 17 s (bands at 23 k-points) to 3.7 min (bands at 320 k-points) on 16 vCPUs, summing to 9.6 min.", "BoltzTraP2, band interpolation and Boltzmann transport (78 atoms, 20 bands, 228 irreducible k-points): 5 s on 4 vCPUs (AMD EPYC).", "Together these used 2.6 vCPU-hours."]}}